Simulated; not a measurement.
{"formula": "CaAgBi", "space_group": "P6_3mc", "property": "point defect", "of": {"defect": "Te on Bi's site"}, "method": {"name": "r²SCAN+rVV10 supercell at one k-point, searched from several starting structures in PBEsol, corrected for its size, and set against HSE06's band edges", "program": "VASP 6.6.1, with our DFT code for the band edges and the permittivity, and pydefect 0.10.1 for the correction", "known_error": "Twenty donors' levels were 0.15 eV from measured ones on average, but the seven deeper than 0.1 eV were 0.4 off and the worst 1.4; formation energies were 0.5 eV off for Schottky and Frenkel pairs, nearly all in halides, and a like calculation of neutral oxygen vacancies was 0.8 eV off; those tests had no host whose gap r²SCAN closes."}, "notes": ["Charges from +1 to −1 were calculated, in a supercell of 48 atoms whose images lie 9.7 Å apart. There, at one mean-value k-point, away from Γ, VASP relaxed eleven defect structures with PBEsol, and then, with r²SCAN+rVV10, the best at each charge that the defect held. A relaxation stops, often at its first step in the second functional, once it is predicted to gain under 4 meV more in the first or 8 meV in the second, and that gain is counted. One that runs out of steps may have up to 50 meV left. The size correction (after Kumagai and Oba) uses a static permittivity of 27 to 34 by axis, from our DFT code's perturbation theory with r²SCAN. That functional gives this crystal a direct gap of only 0.12 eV, so the permittivity is a rough one, from a coarse k-mesh that avoids the points of high symmetry."], "caution": "Some of these results are doubtful; see the notes after them.", "values": {"host_band_gap_eV": 0.13, "stable_charges": [1, 0], "transition_levels": [{"charges": "+1/0", "above_valence_band_eV": 0.12, "below_conduction_band_eV": 0.0, "kind": "shallow donor"}], "formation_energy_with_fermi_level_at_valence_band_top_eV": {"+1": 1.6, "0": 1.72}, "formation_energy_with_fermi_level_in_mid_gap_eV": 1.66, "growth_for_these_energies": {"favours_the_defect": "most", "chemical_potentials_from_elements_at_0_K_eV": {"Te": -1.9, "Bi": 0.0}, "in_equilibrium_with": ["elemental Ag", "solid CaTe from the Materials Project"]}}, "structure": {"cell": {"a": 4.826, "c": 7.761}, "sites": [["Ca", "2a", 0, 0, 0], ["Ag", "2b", "1/3", "2/3", 0.1828], ["Bi", "2b", "1/3", "2/3", 0.7842]], "relaxed_in": "r²SCAN+rVV10", "starting_structure": "a calculated one from the Materials Project"}, "ground_state": {"method": "r²SCAN+rVV10", "program": "our DFT code", "energy_above_hull_meV_per_atom": 0, "magnetic_order": "none"}, "notes_on_the_results": {"notes": ["Aligned by the mean electrostatic potential, HSE06's valence-band top lies 0.10 eV below r²SCAN+rVV10's, and its conduction-band bottom 0.06 eV below r²SCAN+rVV10's, whose gap is 0.09 eV with the supercell's settings. Spin–orbit coupling is left out, and may narrow that gap by up to about 1 eV. Unless it is said below, a deep level stays put while those edges move, so its depth changes by that edge's shift.", "The level (+1/0) is shallow: no deeper state of its electron was found by a search that began in PBEsol, and a hydrogen-like model with a calculated band mass of 0.13 free-electron masses binds it by under 0.01 eV.", "At a charge of +1, it has 3 Ag at 2.93 to 2.99 Å and 6 Ca at 3.26 to 3.54 Å, where Bi had 4 Ag at 2.90 to 3.09 Å and 6 Ca at 3.25 to 3.55 Å (of which 1 Ag is now 3.70 Å away).", "At a charge of −1 the extra electrons spread widely from each of the search's usual starting structures that settled in PBEsol, whose conduction band lies too low. So four distorted starting structures were relaxed again at a k-point where that band lies 0.41 eV higher. None gave a settled structure with those electrons localised in the gap. A DX centre isn't ruled out.", "With the Fermi level at the valence-band top, the formation energy is 2.46 eV at a charge of −1. By these runs that charge is never stable, and in a larger cell the defect may not keep it.", "With so narrow a gap in r²SCAN the bands are far from parabolic, so the band mass is rough, and so is a shallow level's depth. Only the nearest neighbours are listed, so longer bonds may be left out.", "The remaining notes are on the crystal's structure and ground state.", "In r²SCAN+rVV10, a gap as narrow as this crystal's is often half the real one, or less.", "Spin–orbit coupling takes the ground state's density of states at the Fermi level from 0.00 to 0.04 per eV per atom."]}, "run_times": {"this_property": ["Our DFT code, r²SCAN single point, 2 runs (6 atoms): 6 s (75 k-points) and 9 s (320 k-points) on 4 vCPUs (AMD EPYC).", "Our DFT code, r²SCAN single point with band energies, 6 runs (6 atoms): from 9 s (196 k-points, bands at 3 k-points) to 20 s (196 k-points, bands at 88 k-points) on 4 vCPUs (AMD EPYC), summing to 73 s.", "Our DFT code, HSE06 single point with band energies, 4 runs (6 atoms, 144 k-points): from 43 s (bands at 2 k-points) to 2.6 min (bands at 13 k-points) on 16 vCPUs (AMD EPYC), summing to 8.4 min.", "Our DFT code, r²SCAN DFPT permittivity and Born charges with their ground state (6 atoms, 75 k-points): 3.6 min on 4 vCPUs (AMD EPYC).", "Our DFT code, r²SCAN DFPT Γ-point phonons with their ground state (6 atoms, 75 k-points): 12 min on 4 vCPUs (AMD EPYC).", "pydefect, finite-size charge corrections, 10 runs: 2 to 3 s each on 4 vCPUs, summing to 25 s.", "Its runs, timed or not, include those on the perfect crystal, and any on an element, but not those behind its hull of competing phases."]}}